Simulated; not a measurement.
{"formula": "BaNpO2(PO4)·H2O", "space_group": "P2_1/c", "property": "relaxed structure and formation energy", "method": {"name": "r²SCAN+U (U = 1 eV on Np)", "program": "dft", "known_error": "On 18 oxides and halides of Np and Pu in our tests, each left out of the fit of its elements' energies, it missed measured formation enthalpies by 0.04 eV per atom on average, but, partly against estimated enthalpies, it put some halides 0.05 to 0.27 too low."}, "notes": ["A learned potential took the relaxation's first steps, and DFT finished it. No distortion of lower symmetry was looked for, except any that an order of spins or orbitals brings, so the crystal may be unstable against one.", "The values with spin–orbit coupling rest on a further run, with no atom moved and the spins started along c. All the others leave it out.", "The hull is built from a list of measured and predicted phases of these elements, in the same method. Most of those were relaxed by a learned potential and then loosely by DFT, which in a few left the potential's cell as it was.", "The energies of the metals with a U, and of O₂, F₂ and Cl₂, each have a shift that is fitted to measured formation enthalpies.", "A label such as H1 counts that element's sites, in the structure's order.", "The formation energy is relative to bcc Ba, Np's fitted energy, H₂ molecules, black P (measured enthalpies usually start from red P or else from white P, which lies higher) and O₂'s fitted energy.", "Our list of phases has no other structure of this formula, so none was compared.", "The moments on neptunium are the spins alone, without the orbital moment, which opposes the spin and is usually as large or larger. The real moments on neptunium, and their order, may be quite different, or they may vanish.", "Neptunium has no stable isotope, so this crystal is radioactive.", "The formation energy isn't corrected for spin–orbit coupling.", "In our tests on NpO₂ and PuO₂, the gap in r²SCAN+U was 0.9 to 1.4 eV too narrow (against the measured gaps in McCleskey et al., J. Appl. Phys. 113, 013515, 2013).", "With spin–orbit coupling a gap in r²SCAN+U is usually too narrow, so it needn't be nearer the real one than the gap without.", "r²SCAN+U can choose the wrong magnetic order, or give one to a crystal that really has none."], "caution": "Some of these results are doubtful; see the notes after them.", "values": {"formation_energy_eV_per_atom": -2.664, "energy_above_hull_meV_per_atom": 0, "band_gap_eV": 2.66, "gap_is_direct": false, "least_direct_gap_eV": 2.69, "density_g_per_cm3": 5.5, "volume_Å3_per_atom": 13.06, "magnetic_order": "ferrimagnetic", "kind_of_order_is_decided_in_this_method": false, "net_moment_μB_per_formula_unit": 1.0, "band_gap_with_spin_orbit_eV": 2.52, "dimensions_of_bonding": 3, "is_polar": false, "nearest_neighbours_Å": {"H–O": 0.97, "P–O": 1.52, "Np–O": 1.86, "Ba–O": 2.74}, "neighbours": {"Ba": "10 O at 2.74 to 3.44 Å [2 more O at 4.01 to 4.03 Å]", "Np": "7 O (2 at 1.86 to 1.88 and 5 at 2.34 to 2.56 Å, the nearest two 175° apart) [distorted NpO₇ pentagonal bipyramid]", "H1": "1 O at 0.97 Å, facing 1 O at 2.39 Å (O–H···O 127°)", "H2": "1 O at 0.98 Å, facing 1 O at 1.80 Å (O–H···O 159°)", "P": "4 O at 1.52 to 1.58 Å", "O1": "2 H at 0.97 and 0.98 Å (105° apart) and 2 Ba at 2.76 and 3.44 Å (Ba–O–Ba 91°)", "O2": "1 Np at 1.86 Å and 2 Ba at 2.75 and 3.11 Å", "O3": "1 P at 1.52 Å and 2 Ba at 2.74 and 2.78 Å", "O4": "1 H at 1.80 Å (bonded to another atom), 1 Np at 1.88 Å and 2 Ba at 2.88 and 2.92 Å", "O5": "1 P at 1.55 Å and 2 Np at 2.43 and 2.56 Å", "O6": "1 P at 1.53 Å, 1 Np at 2.34 Å and 1 Ba at 3.14 Å", "O7": "1 P at 1.58 Å, 2 Np at 2.41 and 2.44 Å and 1 Ba at 2.82 Å"}, "shortest_distances_of_other_pairs_Å": {"Ba–P": 3.6, "Ba–Np": 3.99, "Np–Np": 4.0}, "lowest_mixture_of_other_formulas": [{"formula": "Ba2NpO2(PO4)2", "space_group": "C2/m", "share_of_atoms": 0.625, "formation_energy_eV_per_atom": -3.083, "structure_is_by_analogy": true}, {"formula": "H2O", "space_group": "Cmc2_1", "share_of_atoms": 0.25, "formation_energy_eV_per_atom": -1.094, "structure_is_from": "the Materials Project"}, {"formula": "NpO2", "space_group": "Fm-3m", "share_of_atoms": 0.125, "formation_energy_eV_per_atom": -3.662, "structure_is_from": "the Materials Project"}], "energy_above_that_mixture_meV_per_atom": -5}, "measured": ["Measured: volume 13.16 Å³/atom (diffraction)."], "structure": {"cell": {"a": 6.845, "b": 7.091, "c": 13.231, "beta": 102.58}, "sites": [["Ba", "4e", 0.0716, 0.057, 0.3537], ["Np", "4e", 0.4725, 0.2299, 0.1786], ["H", "4e", 0.1079, 0.07, 0.9784], ["H", "4e", 0.1525, 0.5385, 0.3852], ["P", "4e", 0.4169, 0.7146, 0.0771], ["O", "4e", 0.0723, 0.0646, 0.9037], ["O", "4e", 0.2019, 0.2335, 0.6731], ["O", "4e", 0.2052, 0.6523, 0.0291], ["O", "4e", 0.2495, 0.7035, 0.305], ["O", "4e", 0.4265, 0.6066, 0.6455], ["O", "4e", 0.4486, 0.2372, 0.5005], ["O", "4e", 0.478, 0.0634, 0.3408]], "relaxed_in": "r²SCAN+U (U = 1 eV on Np)", "before_relaxation": {"source": "a calculated one from the Materials Project", "space_group": "P2_1/c", "cell": {"a": 6.979, "b": 7.119, "c": 13.313, "beta": 102.23}, "sites": [["Ba", "4e", 0.0707, 0.0522, 0.353], ["Np", "4e", 0.4744, 0.2307, 0.1786], ["H", "4e", 0.1068, 0.0665, 0.9703], ["H", "4e", 0.1542, 0.5379, 0.3754], ["P", "4e", 0.4176, 0.7165, 0.0774], ["O", "4e", 0.0752, 0.0667, 0.8954], ["O", "4e", 0.2058, 0.2323, 0.6718], ["O", "4e", 0.2077, 0.6555, 0.031], ["O", "4e", 0.2491, 0.7041, 0.3045], ["O", "4e", 0.431, 0.6042, 0.6466], ["O", "4e", 0.4523, 0.2397, 0.5024], ["O", "4e", 0.4767, 0.0645, 0.3411]]}}, "notes_on_the_results": {"notes": ["The lowest orders that were compared lie within 1 meV per magnetic atom of each other, so in this method the crystal would order only below about 10 K, if at all, unless other pairs of spins couple more strongly.", "Through its 10 O, Ba shares faces with 2 Ba, edges with 1 Ba, 2 Np and 1 P, and corners with 3 Np and 2 P. Through its 7 O, Np shares edges with 2 Ba, 2 Np and 1 P, and corners with 3 Ba and 3 P. Through its 4 O, P shares edges with 1 Ba and 1 Np, and corners with 2 Ba and 3 Np.", "The relaxed crystal is itself among the listed phases, one from the Materials Project, and the Materials Project or the COD lists a sample in its space group.", "The magnetic order is undecided, since the lowest states are too close to rank with confidence.", "The gap depends on the order: in r²SCAN+U and on the same k-points, another state, with opposed spins and no net moment, has a gap that is 0.09 eV wider.", "Occupations of the f shells' natural orbitals, out of 1 for each spin, with U = 1 eV on Np: Np, majority 1.00 × 2, 0.53, 0.20 × 2, 0.05, 0.03 and minority 0.42, 0.16, 0.15, 0.05, 0.03, 0.01 × 2. These 5f orbitals are found without spin–orbit coupling, which would mix them, so the real states are combinations of them.", "The electrons with a U may settle in several states, and this is the lowest that a search found in this cell.", "The band gap is indirect, from a point near k = (0.39, 0.43, −0.28) to Γ. Both edges of the gap belong to the majority spin. The least direct gap within one spin lies at a point near k = (0.39, 0.17, 0.06). Here k is in the reciprocal axes of the conventional cell.", "Its band edges weren't searched for again with spin–orbit coupling, so its gap with that may be too wide."]}, "run_times": {"relaxation_and_ground_state": ["The learned potential PET-OMat, first guess at the structure, which DFT may not use (48 atoms): 18 s on 4 vCPUs (AMD EPYC).", "r²SCAN+U single point, 26 runs: from 16 s (48 atoms, 16 k-points, light settings) to 9.1 min (48 atoms, 72 k-points, spin-polarised) on 16 vCPUs (AMD EPYC), summing to 46 min.", "r²SCAN+U search for the lowest filling of the orbitals, 2 runs (48 atoms, 4 k-points, spin-polarised, light settings): 66 to 89 s each on 4 vCPUs (AMD EPYC).", "r²SCAN+U relaxation (48 atoms, 18 k-points, spin-polarised, 13 steps): 9.4 min on 16 vCPUs (AMD EPYC).", "r²SCAN+U single point with band energies, 3 runs (48 atoms, spin-polarised): from 1.9 min (12 k-points, bands at 15 k-points) to 14 min (72 k-points, bands at 102 k-points) on 16 vCPUs (AMD EPYC), summing to 27 min.", "r²SCAN+U+SOC single point with band energies (48 atoms, 12 k-points, bands at 15 k-points): 19 min on 16 vCPUs (AMD EPYC).", "Together these used 27 vCPU-hours."]}}